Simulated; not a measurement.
{"formula": "LaCuOTe", "space_group": "P4/nmm", "property": "relaxed structure and ground state", "method": {"name": "LAK", "program": "VASP 6.6.1", "in_general": "The crystal is relaxed with density functional theory in VASP, a plane-wave PAW code, using LAK, a meta-GGA functional, with spin. DFT starts from a learned potential's guess (PET-MAD or PET-OMat) where that lies near the starting structure, and from the starting structure too where the guess goes far. A few collinear magnetic orders are tried wherever a moment survives, and the relaxation keeps the starting symmetry unless such an order lowers it. All this is at 0 K, for perfectly ordered crystals, without zero-point energy, spin–orbit coupling, a Hubbard U or long-range dispersion forces. VASP gives the energies, forces and stresses, and our own optimiser moves the atoms and the cell, with the stress corrected for the finite cutoff.", "caveats": ["Spin–orbit coupling, which is left out, may narrow this gap. In our tests on 257 tellurides, pooled over methods from PBE and r²SCAN to hybrids and G₀W₀, it took 0.2 eV off the gap in the median, and up to 0.6."]}, "values": {"volume_Å3_per_atom": 21.54, "density_g_per_cm3": 6.67, "formation_energy_eV_per_atom": -2.046, "band_gap_eV": 1.63, "least_direct_gap_eV": 1.63, "magnetic_order": "none"}, "structure": {"origin_choice": 2, "cell": {"a": 4.228, "c": 9.638}, "sites": [["La", "2c", 0.25, 0.25, 0.3766], ["Cu", "2a", 0.75, 0.25, 0], ["O", "2b", 0.75, 0.25, 0.5], ["Te", "2c", 0.25, 0.25, 0.8268]], "relaxed_in": "LAK", "starting_structure": "a calculated one from the Materials Project", "before_relaxation": {"space_group": "P4/nmm", "origin_choice": 2, "cell": {"a": 4.183, "c": 9.385}, "sites": [["La", "2c", 0.25, 0.25, 0.3737], ["Cu", "2a", 0.75, 0.25, 0], ["O", "2b", 0.75, 0.25, 0.5], ["Te", "2c", 0.25, 0.25, 0.8244]]}}, "notes_on_the_results": {"notes": ["Relaxed LaCuOTe: space group P4/nmm, 8 atoms in the primitive cell, 21.54 Å³ per atom, 6.67 g/cm³", "Neighbours: La has 4 O at 2.43 Å and 4 Te at 3.57 Å [LaO₄Te₄ square antiprism; 1 more Te at 4.34 Å]. Cu has 4 Te at 2.69 Å and 4 Cu at 2.99 Å [CuTe₄ tetrahedron, angles 103 to 113°]. O has 4 La at 2.43 Å. Te has 4 Cu at 2.69 Å and 4 La at 3.57 Å. The shortest La–La distance is 3.82 Å.", "Formation energy: −2.046 eV per atom, from double hcp La (space group P6_3/mmc, antiferromagnetic in LAK, unlike the real metal), fcc Cu (space group Fm-3m), O₂ molecules and trigonal Te (space group P3_121).", "Magnetism: no moments survive from a start with parallel spins.", "Band gap (LAK): 1.63 eV, direct, at Γ. Spin–orbit coupling, which is left out, may narrow this gap. In our tests on 257 tellurides, pooled over methods from PBE and r²SCAN to hybrids and G₀W₀, it took 0.2 eV off the gap in the median, and up to 0.6."]}, "run_times": {"this_calculation": ["VASP, LAK single point, 2 runs (8 atoms): 2.6 min (32 k-points, spin-polarised, light settings) and 7.4 min (147 k-points) on 4 vCPUs (AMD EPYC).", "The learned potential PET-OMat, finite-difference Hessian to precondition DFT's relaxation (8 atoms): 11 s on 4 vCPUs (AMD EPYC).", "VASP, LAK relaxation (8 atoms, 32 k-points, 4 steps): 6.2 min on 4 vCPUs (AMD EPYC).", "VASP, LAK single point with band energies (8 atoms, 64 k-points, bands at 61 k-points): 6.2 min on 4 vCPUs (AMD EPYC).", "Together these used 91 vCPU-minutes."]}}